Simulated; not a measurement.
{"formula": "Ba3Ce2(CO3)5F2", "space_group": "C2/m", "property": "band gap", "method": {"name": "HSE06, without phonons or spin–orbit coupling", "program": "dft", "known_error": "We have no test on such magnets, and in our tests on 44 magnetic insulators of 3d metals HSE06 missed the measured gap by 0.7 eV on average."}, "notes": ["Coordinates of k are in the reciprocal axes of the conventional cell.", "The remaining notes are on the crystal's structure and ground state.", "r²SCAN+U can choose the wrong magnetic order, or give one to a crystal that really has none."], "caution": "The crystal's structure or ground state is in some doubt; see the notes after the results.", "structure": {"cell": {"a": 21.415, "b": 5.088, "c": 13.222, "beta": 94.74}, "sites": [["Ba", "2a", 0, 0, 0], ["Ba", "2d", 0, 0.5, 0.5], ["Ba", "4i", 0.1858, 0, 0.5952], ["Ba", "4i", 0.3076, 0, 0.8992], ["Ce", "4i", 0.1004, 0, 0.3148], ["Ce", "4i", 0.395, 0, 0.2116], ["C", "4i", 0.0411, 0, 0.7006], ["C", "4i", 0.15, 0, 0.9601], ["C", "4i", 0.2543, 0, 0.2243], ["C", "4i", 0.3392, 0, 0.598], ["C", "4i", 0.4516, 0, 0.8535], ["O", "4i", 0.0992, 0, 0.7344], ["O", "4i", 0.1943, 0, 0.2196], ["O", "4i", 0.2055, 0, 0.0032], ["O", "4i", 0.3976, 0, 0.6319], ["O", "4i", 0.4904, 0, 0.1139], ["O", "8j", 0.0121, 0.2188, 0.6869], ["O", "8j", 0.0781, 0.2809, 0.1593], ["O", "8j", 0.1208, 0.2186, 0.9413], ["O", "8j", 0.1893, 0.2799, 0.4158], ["O", "8j", 0.2149, 0.2829, 0.7757], ["F", "4i", 0.0727, 0, 0.4846], ["F", "4i", 0.3754, 0, 0.3876]], "relaxed_in": "r²SCAN+U (U = 1 eV on Ce)", "starting_structure": "a calculated one from the Materials Project"}, "values": {"band_gap_eV": 4.71, "gap_type": "direct", "valence_top_at": "zone-boundary point k = (1, 0, −0.5)", "conduction_bottom_at": "zone-boundary point k = (1, 0, −0.5)", "least_direct_gap_eV": 4.71, "sizes_of_the_largest_moments_within_atomic_spheres_μB": {"Ce": 0.95}}, "ground_state": {"method": "r²SCAN+U", "program": "dft", "energy_above_hull_meV_per_atom": 1, "band_gap_eV": 1.99, "magnetic_order": "ferromagnetic", "kind_of_order_is_decided_in_this_method": false}, "notes_on_the_results": {"notes": ["Both edges belong to the majority spin.", "The valence bands are as high at the zone-boundary point k = (1, 0, 0), to within 0.01 eV.", "The remaining notes are on the crystal's structure and ground state.", "The magnetic order is undecided, since the lowest states are too close to rank with confidence."]}, "run_times": {"this_property": ["HSE06 single point with band energies (54 atoms, 10 k-points, bands at 4 k-points, spin-polarised): 46 min on 32 vCPUs (AMD EPYC)."]}}